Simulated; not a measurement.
{"formula": "SrO2", "space_group": "C2/c", "property": "effective masses", "method": {"name": "r²SCAN without spin–orbit coupling or phonons, as the bare bands' conductivity masses, averaged over each edge's carriers at 300 K", "program": "The DFT code and BoltzTraP2 26.3.1", "known_error": "We have no test on bands as narrow as its holes', whose masses depend strongly on the functional, and whose real carriers often hop as small polarons, while in our tests the electrons' masses of 12 semiconductors were 8% off HSE06's."}, "notes": ["A carrier's mass is the harmonic mean over directions.", "The distance to the next band is the least at one k-point, among the states within 0.1 eV of the edge.", "Coordinates of k are in the reciprocal axes of the conventional cell.", "The remaining notes are on the crystal's structure and ground state.", "The gap in r²SCAN is typically 20 to 30% too narrow, by our tests."], "structure": {"cell": {"a": 7.241, "b": 3.811, "c": 7.443, "beta": 118.89}, "sites": [["Sr", "4e", 0, 0.1621, 0.25], ["O", "8f", 0.2347, 0.1639, 0.082]], "relaxed_in": "r²SCAN", "starting_structure": "a calculated one from the Open Quantum Materials Database"}, "values": {"electron_mass_mₑ": 1.1, "electron_masses_by_direction_mₑ": {"at 22° from c": 0.44, "at 22° from the normal to the bc plane": 3.3, "along b": 4.0}, "electron_density_of_states_mass_mₑ": 2.3, "effective_density_of_conduction_states_at_300_K_per_cm3": 8.7e+19, "conduction_bottom_at": "near k = (0, 0.05, 0)", "distance_to_the_next_conduction_band_eV": 1.18, "hole_mass_mₑ": 3.7, "hole_masses_by_direction_mₑ": {"at 29° from a": 1.7, "along b": 8.8, "at 29° from the normal to the ab plane": 8.9}, "hole_density_of_states_mass_mₑ": 7.7, "effective_density_of_valence_states_at_300_K_per_cm3": 5.4e+20, "valence_top_at": "zone-boundary point k = (1, 0, 0)", "distance_to_the_next_valence_band_eV": 0.0}, "ground_state": {"method": "r²SCAN", "program": "dft", "energy_above_hull_meV_per_atom": 6, "magnetic_order": "none"}, "notes_on_the_results": {"notes": ["The remaining notes are on the crystal's structure and ground state.", "The crystal lies 6 meV per atom above another structure of this formula, one from OQMD in space group C2/c too but with its atoms arranged differently."]}, "run_times": {"this_property": ["r²SCAN single point with band energies, 6 runs (6 atoms, 108 k-points): from 4 s (bands at 258 k-points) to 11 s (bands at 320 k-points) on 4 vCPUs, summing to 42 s.", "BoltzTraP2, band interpolation and Boltzmann transport (6 atoms, 4 bands, 685 irreducible k-points): 14 s on 4 vCPUs (Intel Xeon).", "Together these used 3.7 vCPU-minutes."]}}